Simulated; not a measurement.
{"formula": "MgNb4Ir5", "space_group": "P4/mmm", "property": "electric field gradients and quadrupole couplings", "method": {"name": "r²SCAN", "program": "our DFT code", "known_error": "In our tests on 74 crystals, 83 quadrupole couplings of various elements lay typically 10% from the measured ones, and within 25% four times in five, though small ones can be far off."}, "notes": ["The gradients are for atoms at rest. Vzz is the tensor's principal value of largest size. A coupling is the size of eQVzz/h, for the isotope's tabulated quadrupole moment Q (Stone, IAEA, INDC(NDS)-0833, 2021). A site's number counts its element's sites in the structure's order. The gradients are calculated with harder PAW data than usual, which can change the gradients at elements other than Ir by about a tenth.", "Spin–orbit coupling is left out, which can move the gradients at and beside Ir. In our tests it moved some heavy elements' by next to nothing, and Bi's in Bi₂Se₃ by over half."], "caution": "Some of these results are doubtful; see the notes after them.", "structure": {"cell": {"a": 2.903, "c": 18.624}, "sites": [["Mg", "1a", 0, 0, 0], ["Nb", "2g", 0, 0, 0.1921], ["Nb", "2g", 0, 0, 0.3977], ["Ir", "1d", 0.5, 0.5, 0.5], ["Ir", "2h", 0.5, 0.5, 0.0968], ["Ir", "2h", 0.5, 0.5, 0.2951]], "relaxed_in": "r²SCAN", "starting_structure": "a calculated one from the Alexandria database"}, "values": {"sites": {"Mg": {"Vzz_1e21_V_per_m2": -0.02}, "Nb1": {"Vzz_1e21_V_per_m2": -1.05, "asymmetry": 0.0, "isotope": "93Nb", "quadrupole_coupling_size_MHz": 8.13, "highest_NQR_line_MHz": 1.36}, "Nb2": {"Vzz_1e21_V_per_m2": 0.34, "asymmetry": 0.0, "isotope": "93Nb", "quadrupole_coupling_size_MHz": 2.65, "highest_NQR_line_MHz": 0.441}}}, "ground_state": {"method": "r²SCAN", "program": "our DFT code", "energy_above_hull_meV_per_atom": 31, "magnetic_order": "none"}, "notes_on_the_results": {"notes": ["At Ir1, a coarser mesh of k-points changes the gradient by 12%.", "By Löwdin's projections, Ir1's d orbitals hold 7.90 electrons, and dxy + dx²−y² − (dxz + dyz)/2 − dz² is −0.01, with z along the axis of Vzz; Ir2's d orbitals hold 8.17 electrons, and dxy + dx²−y² − (dxz + dyz)/2 − dz² is −0.06, with z along the axis of Vzz; Ir3's d orbitals hold 7.92 electrons, and dxy + dx²−y² − (dxz + dyz)/2 − dz² is −0.04, with z along the axis of Vzz. These counts move charge from anions to cations, so they compare only between sites with like neighbours, and to about 0.03 electron. A positive imbalance makes Vzz more positive, but uneven p orbitals, which aren't counted, often outweigh it.", "The gradient at Ir1, Ir2 and Ir3 is less sure than the known error says. In our repeats of gradients over 0.3 × 10²¹ V/m² that passed our other checks, our DFT code's and VASP's sizes differed by over a quarter at 17 of 48 sites of Ni and 12 of 44 of Ir, against 4% of all others.", "At Mg, Nb1 and Nb2, a coarser mesh of k-points may change the gradient by up to a quarter, or by 0.04 × 10²¹ V/m² where it is small.", "At Mg the asymmetry comes out as 0.00, and 25Mg's coupling and highest NQR line as 0.098 and 0.03 MHz. Only Vzz is given as a value, and it shows only that the gradient is near zero, since in a metal so small a one may be mostly the k-mesh's noise."]}, "run_times": {"this_property": ["Our DFT code, r²SCAN single point with electric field gradients, 2 runs (10 atoms, 800 eV cutoff): 49 s (1,296 k-points) and 61 s (2,352 k-points) on 16 vCPUs (AMD EPYC).", "Our DFT code, r²SCAN single point (10 atoms, 576 k-points): 27 s on 4 vCPUs (AMD EPYC).", "Together these used 31 vCPU-minutes."]}}